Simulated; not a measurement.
{"formula": "BaHgSe2", "space_group": "Pmc2_1", "property": "relaxed structure and ground state", "method": {"name": "rVV10", "program": "VASP 6.6.1", "in_general": "The crystal is relaxed with density functional theory in VASP, a plane-wave PAW code, using rVV10, a nonlocal van der Waals functional, with spin. DFT starts from a learned potential's guess (PET-MAD or PET-OMat) where that lies near the starting structure, and from the starting structure too where the guess goes far. A few collinear magnetic orders are tried wherever a moment survives, and the relaxation keeps the starting symmetry unless such an order lowers it. All this is at 0 K, for perfectly ordered crystals, without zero-point energy, spin–orbit coupling or a Hubbard U. VASP gives the energies, forces and stresses, and our own optimiser moves the atoms and the cell, with the stress corrected for the finite cutoff."}, "structure": {"cell": {"a": 4.429, "b": 15.128, "c": 7.698}, "sites": [["Ba", "2a", 0, 0.102, 0], ["Ba", "2a", 0, 0.3916, 0.3223], ["Hg", "2b", 0.5, 0.1447, 0.5054], ["Hg", "2b", 0.5, 0.3516, 0.8415], ["Se", "2a", 0, 0.2296, 0.6273], ["Se", "2b", 0.5, 0.0156, 0.2743], ["Se", "2b", 0.5, 0.2592, 0.1178], ["Se", "2b", 0.5, 0.472, 0.6107]], "relaxed_in": "rVV10", "starting_structure": "a measured one from the Crystallography Open Database", "before_relaxation": {"space_group": "Pmc2_1", "cell": {"a": 4.358, "b": 14.881, "c": 7.59}, "sites": [["Ba", "2a", 0, 0.1017, 0], ["Ba", "2a", 0, 0.3917, 0.322], ["Hg", "2b", 0.5, 0.1423, 0.5058], ["Hg", "2b", 0.5, 0.3504, 0.8371], ["Se", "2a", 0, 0.2247, 0.6183], ["Se", "2b", 0.5, 0.0166, 0.2766], ["Se", "2b", 0.5, 0.2608, 0.1106], ["Se", "2b", 0.5, 0.4703, 0.612]]}}, "values": {"volume_Å3_per_atom": 32.23, "density_g_per_cm3": 6.39, "formation_energy_eV_per_atom": -1.157, "band_gap_eV": 0.77, "least_direct_gap_eV": 0.81, "magnetic_order": "none"}, "measured": ["Measured at 153 K: a = 4.358 Å, b = 14.881 Å and c = 7.590 Å (Li et al., Journal of the American Chemical Society, 2016; COD 4125072). The relaxed volume is 4.8% larger. In the measured cell, the relaxed fractional coordinates put every atom within 0.09 Å of its measured place."], "notes_on_the_results": {"notes": ["Relaxed BaHgSe₂: space group Pmc2_1, 16 atoms in the primitive cell, 32.23 Å³ per atom, 6.39 g/cm³", "Neighbours: Ba1 has 7 Se (4 at 3.33, 2 at 3.37 and 1 at 3.46 Å). Ba2 has 7 Se at 3.36 to 3.44 Å. Hg1 has 4 Se (1 at 2.64, 2 at 2.73 and 1 at 3.19 Å) [HgSe₄, with angles of 83, 98, 109 and 125°; 1 more Se at 3.45 Å]. Hg2 has 5 Se (2 at 2.54 to 2.55 and 3 at 3.32 to 3.38 Å, the nearest two 168° apart). Se1 has 4 Hg (2 at 2.73 and 2 at 3.32 Å, the nearest two 109° apart) and 2 Ba at 3.39 and 3.46 Å. Se2 and Se4 have 2 Hg (1 at 2.54 to 2.64 and 1 at 3.19 to 3.38 Å) and 4 Ba at 3.33 to 3.44 Å. Se3 has 1 Hg at 2.55 Å and 4 Ba (2 at 3.37 and 2 at 3.38 Å).", "Formation energy: −1.157 eV per atom, from bcc Ba (space group Im-3m), bcc Hg (space group Im-3m; rVV10 puts this form 18 meV per atom lower than α-Hg) and trigonal Se (space group P3_121).", "Magnetism: no moments survive from a start with parallel spins.", "Band gap (rVV10): 0.77 eV, indirect, from Γ to the zone-boundary point k = (0, 0.5, 0). At their nearest, the two edges' k-points lie 0.21 Å⁻¹ apart. The least direct gap is 0.81 eV, at the zone-boundary point k = (0, 0.5, 0). Here k is in the reciprocal axes of the conventional cell."]}, "run_times": {"this_calculation": ["VASP, rVV10 single point, 3 runs (16 atoms): from 64 s (8 k-points, spin-polarised, light settings) to 3.2 min (48 k-points) on 32 vCPUs (AMD EPYC), summing to 6.0 min.", "The learned potential PET-OMat, finite-difference Hessian to precondition DFT's relaxation (16 atoms): 12 s on 4 vCPUs (AMD EPYC).", "VASP, rVV10 relaxation (16 atoms, 24 k-points, 4 steps): 6.7 min on 32 vCPUs (AMD EPYC).", "VASP, rVV10 single point with band energies (16 atoms, 40 k-points, bands at 87 k-points): 5.3 min on 32 vCPUs (AMD EPYC).", "Together these used 9.6 vCPU-hours."]}}